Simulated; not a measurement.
{"formula": "NaHfVSe4", "space_group": "Cm", "property": "band gap", "method": {"name": "HSE06, without phonons or spin–orbit coupling", "program": "dft", "known_error": "In our tests on 44 magnetic insulators of 3d metals, HSE06 missed the measured gap, mostly an edge of absorption, by 0.7 eV on average, and was usually too wide."}, "notes": ["Whether the gap is direct is judged in the zone of the magnetic cell, which is twice as large as the crystal's primitive cell and folds its bands.", "HSE06 can open a false gap in a magnetic chalcogenide, pnictide or intermetallic compound of V, Cr, Fe, Co or Ni that is really a metal, or make a real gap far too wide: in one of our tests three times the measured one.", "The remaining notes are on the crystal's structure and ground state.", "The ground state's two gaps alone don't show whether spin–orbit coupling has inverted the bands.", "r²SCAN+rVV10 can choose the wrong magnetic order, or give one to a crystal that really has none."], "caution": "The crystal's structure or ground state is in some doubt; see the notes after the results.", "structure": {"cell": {"a": 14.484, "b": 3.716, "c": 6.393, "beta": 97.04}, "sites": [["Na", "2a", 0, 0, 0], ["Hf", "2a", 0.2511, 0, 0.4094], ["V", "2a", 0.749, 0, 0.8924], ["Se", "2a", 0.1438, 0, 0.712], ["Se", "2a", 0.3518, 0, 0.0846], ["Se", "2a", 0.6444, 0, 0.1997], ["Se", "2a", 0.8599, 0, 0.599]], "relaxed_in": "r²SCAN+rVV10", "starting_structure": "a calculated one, made by putting other elements into a structure from the Materials Project or the Crystallography Open Database and relaxing it with the learned potential PET-OMat"}, "values": {"band_gap_eV": 1.04, "gap_type": "direct", "least_direct_gap_eV": 1.04}, "ground_state": {"method": "r²SCAN+rVV10", "program": "dft", "energy_above_hull_meV_per_atom": 35, "band_gap_eV": 0.25, "band_gap_with_spin_orbit_eV": 0.13, "magnetic_order": "antiferromagnetic"}, "notes_on_the_results": {"notes": ["The remaining notes are on the crystal's structure and ground state.", "Calculated moments can open a gap as narrow as this crystal's in one that is really a metal, as r²SCAN's do in TaSe₂, though a real gap may also be wider."]}, "run_times": {"this_property": ["HSE06 single point with band energies (14 atoms, 24 k-points, bands at 3 k-points, spin-polarised): 62 s on 16 vCPUs (AMD EPYC)."]}}